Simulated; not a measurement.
{"material": "amorphous Si₆₂Ca₃₈ oxynitride with 43% N", "family": "silicate glasses and oxynitrides", "design": {"base": "Si", "second": "Ca", "second_percent": 38, "third": null, "third_percent": 0, "fourth": null, "fourth_percent": 0, "nitrogen": 43}, "nominal_atomic_percent": {"Ca": 16.29, "N": 24.57, "O": 32.57, "Si": 26.57}, "method": "One cell of this glass, which learned potentials quenched from the melt and DFT then relaxed. One cell's values scatter about the glass's. Springs kept the hot anions from pairing. So fast a quench leaves more disorder than a real glass has, and the composition may really crystallise or unmix. VASP then calculated the cells in r²SCAN+rVV10 at one k-point, without spin. A cell counts as relaxed if no force is over 0.15 eV/Å. A learned potential proposes how the ions follow a strain or a field, and directions in which it slides are pinned. That can leave one cell's modulus a fifth too high. The moduli are Voigt's averages, an upper bound. Neighbours are counted within 1.32 times the cation's usual distance to its three nearest anions, and their means are over the cations. The mean bond length averages each kind of bond's median. The formation energy is from the elements' crystals and molecules, whose runs had their own cutoff and k-meshes, with no correction. The electrons' responses are plain r²SCAN's. The spectrum is of independent electrons on a finer mesh, with the empty bands raised by HSE06's shift. Tauc's line is fitted where α is 30,000 to 200,000 per cm, and no gap is given where it ends well below the cells' lowest transitions. The index is at 633 nm, from ε∞ in a finite field, with that spectrum's dispersion.", "check_against_measurements": {"summary": "Against measurements on dense films and bulk glasses of oxides and oxynitrides, this method's mean error, and its root-mean-square error in a change, were: density 1% low and 5% (45 cases); Young's modulus 18% low and 21% (29 cases); index 1% high and 3% (34 cases); dielectric constant κ 3% low and 37% (76 cases); Tauc gap 13% low and 23% (31 cases, and 1 with no value). Over amorphous materials of all sorts, they were 1% high and 2% for 50 bond lengths, and 1% high and 13% for 53 coordination numbers. No formation energy or thermal conductivity was compared.", "properties": {"density": {"bar": "met", "least_change_taken_as_resolved": "12%"}, "Young's modulus": {"bar": "missed, with an error in a change of 21% (23% among films), against a bar of 11% and 64% for predicting no change", "least_change_taken_as_resolved": "26%"}, "refractive index": {"bar": "missed, with an error in a change of 4.1% among films, against a bar of 3.5% and 19% for predicting no change", "least_change_taken_as_resolved": "7%"}, "dielectric constant κ": {"bar": "missed, with an error in a change of 37% (45% among films), against a bar of 15% and 90% for predicting no change", "least_change_taken_as_resolved": "57%"}, "Tauc gap": {"bar": "missed, with an error in a change of 23%, against a bar of 9% and 39% for predicting no change", "least_change_taken_as_resolved": "26%"}, "mean bond length": {"bar": "missed, with an error in a change of 2.7% among films, against a bar of 2% and 22% for predicting no change", "least_change_taken_as_resolved": "4%"}, "mean coordination number": {"bar": "missed, with an error in a change of 13% (15% among films), against a bar of 10% and 69% for predicting no change", "least_change_taken_as_resolved": "17%"}}}, "atoms_in_the_cell": {"Ca": 16, "N": 24, "O": 32, "Si": 26}, "density_g_per_cm3": 2.965, "youngs_modulus_gpa": 125.562, "mean_coordination": 4.881, "mean_bond_length_angstrom": 2.061, "formation_energy_ev_per_atom": -2.34, "static_dielectric_constant": 10.021, "refractive_index": 1.831, "tauc_gap_ev": 5.033, "bulk_modulus_gpa": 100.406, "shear_modulus_gpa": 48.608, "electronic_dielectric_constant": 3.272, "hse06_gap_between_levels_at_gamma_ev": 4.469, "failures": [], "structure_from_the_learned_potential": {"cubic_cell_side_angstrom": 10.756, "positions_angstrom": {"Ca": [[1.493, 8.39, 4.117], [4.364, 4.831, 1.457], [1.043, 0.81, 4.651], [9.677, 4.737, 8.512], [5.465, 7.28, 9.745], [9.431, 9.84, 2.069], [4.421, 2.371, 5.028], [3.47, 4.214, 8.86], [7.177, 1.244, 1.976], [9.342, 7.282, 5.33], [1.77, 7.229, 9.244], [6.633, 10.021, 7.201], [5.144, 8.915, 2.012], [3.289, 0.681, 7.859], [1.24, 2.214, 10.672], [9.437, 2.931, 4.069]], "N": [[5.739, 0.182, 9.23], [0.567, 7.147, 6.927], [5.743, 7.406, 7.444], [5.315, 2.701, 2.397], [2.7, 1.41, 2.033], [10.024, 5.242, 1.297], [10.607, 9.538, 5.863], [6.849, 4.635, 7.835], [3.128, 6.134, 7.493], [3.336, 6.746, 2.743], [9.675, 2.522, 0.586], [1.979, 4.051, 1.211], [7.948, 3.535, 2.407], [7.385, 5.873, 5.674], [6.52, 3.316, 4.904], [8.423, 6.832, 8.329], [8.867, 2.419, 8.702], [10.481, 8.71, 8.975], [1.71, 9.785, 8.11], [4.62, 6.133, 5.12], [7.944, 9.214, 5.392], [1.061, 6.967, 0.971], [8.921, 3.555, 6.266], [3.21, 4.029, 3.677]], "O": [[1.087, 4.407, 6.826], [1.932, 6.134, 4.939], [2.476, 2.103, 6.083], [8.065, 0.375, 0.056], [0.052, 1.893, 6.666], [5.402, 5.028, 10.091], [4.13, 2.104, 10.644], [0.932, 5.114, 9.748], [5.163, 0.262, 1.438], [6.033, 5.258, 3.087], [1.613, 10.469, 0.05], [0.764, 2.752, 3.479], [7.34, 9.866, 2.763], [8.045, 4.67, 10.453], [10.426, 0.569, 9.674], [2.828, 9.117, 1.792], [2.813, 10.21, 4.463], [6.56, 2.689, 10.062], [9.951, 7.692, 2.877], [4.7, 2.47, 8.174], [1.844, 2.551, 8.547], [6.385, 8.855, 0.231], [8.561, 0.669, 6.636], [4.716, 0.16, 6.23], [5.341, 9.465, 4.279], [9.181, 7.778, 0.285], [7.886, 9.309, 9.057], [9.407, 0.565, 4.147], [6.724, 7.524, 3.664], [0.745, 10.297, 2.622], [3.537, 7.225, 0.079], [3.638, 8.425, 6.083]], "Si": [[3.282, 5.666, 4.058], [9.2, 2.13, 7.122], [2.007, 10.566, 1.684], [6.177, 6.188, 4.445], [4.318, 6.987, 6.607], [8.949, 8.061, 9.345], [2.646, 7.463, 1.42], [10.113, 6.959, 1.436], [9.151, 1.556, 10.077], [0.685, 10.088, 9.429], [9.171, 10.389, 5.471], [6.737, 4.232, 9.538], [1.375, 2.788, 7.02], [4.094, 9.776, 5.288], [0.887, 5.183, 0.625], [2.088, 3.204, 2.71], [6.89, 10.109, 10.125], [4.355, 1.633, 1.503], [0.475, 8.826, 7.292], [6.943, 9.091, 4.101], [6.477, 3.657, 3.227], [7.08, 6.349, 7.398], [8.856, 3.951, 1.036], [7.357, 4.135, 6.145], [1.688, 5.956, 6.575], [5.341, 1.786, 9.477]]}}, "structure_relaxed_by_dft": {"cubic_cell_side_angstrom": 10.752, "positions_angstrom": {"Ca": [[1.523, 8.384, 4.109], [4.355, 4.862, 1.457], [1.049, 0.806, 4.65], [9.675, 4.74, 8.492], [5.453, 7.278, 9.733], [9.435, 9.835, 2.085], [4.419, 2.361, 5.021], [3.446, 4.212, 8.897], [7.159, 1.256, 1.947], [9.367, 7.286, 5.349], [1.759, 7.226, 9.252], [6.623, 10.007, 7.188], [5.145, 8.916, 2.017], [3.291, 0.687, 7.867], [1.243, 2.206, 10.674], [9.421, 2.887, 4.052]], "N": [[5.734, 0.187, 9.214], [0.57, 7.138, 6.948], [5.748, 7.41, 7.43], [5.303, 2.718, 2.376], [2.691, 1.425, 2.029], [10.016, 5.243, 1.31], [10.614, 9.522, 5.856], [6.872, 4.633, 7.827], [3.133, 6.132, 7.503], [3.322, 6.762, 2.766], [9.672, 2.526, 0.584], [1.975, 4.055, 1.217], [7.938, 3.534, 2.401], [7.386, 5.871, 5.664], [6.514, 3.318, 4.894], [8.429, 6.837, 8.317], [8.858, 2.429, 8.695], [10.477, 8.708, 8.981], [1.712, 9.783, 8.109], [4.623, 6.13, 5.12], [7.953, 9.198, 5.39], [1.048, 6.972, 0.966], [8.921, 3.538, 6.244], [3.217, 4.027, 3.677]], "O": [[1.09, 4.401, 6.844], [1.931, 6.121, 4.952], [2.481, 2.097, 6.079], [8.059, 0.374, 0.045], [0.056, 1.878, 6.672], [5.408, 5.026, 10.076], [4.118, 2.103, 10.626], [0.93, 5.11, 9.747], [5.149, 0.264, 1.435], [6.021, 5.261, 3.079], [1.622, 10.474, 0.051], [0.761, 2.752, 3.491], [7.336, 9.882, 2.762], [8.05, 4.666, 10.447], [10.425, 0.577, 9.682], [2.832, 9.112, 1.782], [2.822, 10.213, 4.444], [6.559, 2.681, 10.068], [9.94, 7.696, 2.888], [4.703, 2.495, 8.165], [1.85, 2.535, 8.551], [6.367, 8.853, 0.229], [8.559, 0.656, 6.64], [4.711, 0.164, 6.235], [5.348, 9.456, 4.289], [9.167, 7.79, 0.293], [7.868, 9.301, 9.047], [9.416, 0.55, 4.147], [6.719, 7.525, 3.642], [0.756, 10.289, 2.626], [3.534, 7.176, 0.092], [3.623, 8.422, 6.076]], "Si": [[3.282, 5.662, 4.066], [9.198, 2.123, 7.118], [2.017, 10.57, 1.684], [6.179, 6.191, 4.438], [4.318, 6.987, 6.605], [8.946, 8.062, 9.345], [2.634, 7.454, 1.427], [10.096, 6.96, 1.441], [9.144, 1.561, 10.069], [0.686, 10.091, 9.429], [9.178, 10.373, 5.476], [6.745, 4.223, 9.526], [1.377, 2.781, 7.022], [4.094, 9.773, 5.286], [0.878, 5.183, 0.634], [2.083, 3.211, 2.719], [6.879, 10.107, 10.116], [4.344, 1.642, 1.497], [0.481, 8.822, 7.295], [6.952, 9.086, 4.095], [6.466, 3.659, 3.217], [7.086, 6.351, 7.387], [8.852, 3.954, 1.037], [7.358, 4.13, 6.138], [1.69, 5.952, 6.589], [5.336, 1.792, 9.468]]}}, "run_times": ["melt and quench on the learned potential PET-MAD-S 1.6 (with VASP's single points, to correct its pressure), 6 runs (98 atoms): 6,535 to 7,642 s each on 4 vCPUs (AMD EPYC).", "r²SCAN+rVV10 relaxation in VASP, 6 runs (98 atoms): 278 to 332 s each on 16 vCPUs (AMD EPYC).", "r²SCAN response to a field in VASP, 4 runs (98 atoms): 1,429 to 2,884 s each on 16 vCPUs (AMD EPYC).", "r²SCAN+rVV10 force constants in VASP, 4 runs (98 atoms): 440 to 796 s each on 16 vCPUs (AMD EPYC, Intel Xeon).", "r²SCAN+rVV10 elastic constants in VASP, 6 runs (98 atoms): 662 to 1,001 s each on 16 vCPUs (AMD EPYC, Intel Xeon).", "HSE06 levels in VASP, 4 runs (98 atoms): 152 to 191 s each on 16 vCPUs (AMD EPYC, Intel Xeon).", "r²SCAN optical spectrum in VASP, 4 runs (98 atoms): 505 to 841 s each on 16 vCPUs (AMD EPYC)."]}